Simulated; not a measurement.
{"formula": "La6Ru2RhAu", "space_group": "R3", "property": "Bader charges", "method": {"name": "r²SCAN, with Bader's analysis of the density", "program": "our DFT code", "known_error": "In our tests on over 100 crystals, our DFT code's and VASP's mean charges of an element differed by 0.01 e in the median, and by about 0.3 e at most, in perchlorates, where our DFT code's match a calculation with all the electrons."}, "notes": ["A Bader charge is not an oxidation state: in a salt it's usually smaller, and in an alloy it also counts how the atoms share the space.", "Our own script averages the atoms' charges, and gives any maximum of the density on a bond between two like atoms of a non-metal or metalloid to those atoms.", "Electrons between the atoms, as in an electride, count as an atom's unless the density has a maximum there.", "The values leave out spin–orbit coupling."], "values": {"mean_charges_e": {"La": 1.12, "Ru": -1.76, "Rh": -1.73, "Au": -1.5}, "mean_basin_volumes_Å3": {"La": 28.5, "Ru": 32.4, "Rh": 31.3, "Au": 35.2}}, "structure": {"cell": {"a": 7.255, "c": 19.883}, "sites": [["La", "9b", 0.0041, 0.6446, 0], ["La", "9b", 0.0171, 0.3433, 0.505], ["Ru", "3a", 0, 0, 0.2491], ["Ru", "3a", 0, 0, 0.7532], ["Rh", "3a", 0, 0, 0.587], ["Au", "3a", 0, 0, 0.0848]], "relaxed_in": "r²SCAN", "starting_structure": "a calculated one from the Alexandria database"}, "ground_state": {"method": "r²SCAN", "program": "our DFT code", "energy_above_hull_meV_per_atom": 81, "magnetic_order": "none"}, "run_times": {"this_property": ["Our DFT code, r²SCAN single point with Bader charges (10 atoms, 7×7×7 k-mesh): 23 s on 16 vCPUs (Intel Xeon)."]}}